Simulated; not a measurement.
{"formula": "HgAuF5", "space_group": "P-1", "property": "band gap", "method": {"name": "HSE06, without phonons or spin–orbit coupling, but for the values that name the coupling", "program": "dft", "known_error": "In our one test on a compound with trivalent Cu, Ag or Au, the mixed-valent AgO, HSE06's gap was a few tenths of an eV narrower than the measured one, though it often overstates other metals' gaps between d levels."}, "notes": ["If this gap lies between the filled and the empty d levels of Au, excitations within that shell can absorb light far below it.", "The change that spin–orbit coupling makes to the gap is from HSE06 made self-consistent with it.", "Coordinates of k are in the reciprocal axes of the conventional cell."], "values": {"band_gap_eV": 3.17, "gap_type": "indirect", "valence_top_at": "zone-boundary point k = (0.5, 0, 0.5)", "conduction_bottom_at": "Γ", "least_direct_gap_eV": 3.79, "least_direct_gap_at": "Γ", "band_gap_with_spin_orbit_eV": 3.07, "least_direct_gap_with_spin_orbit_eV": 3.59}, "structure": {"cell": {"a": 4.267, "b": 4.87, "c": 4.632, "alpha": 79.86, "beta": 90.88, "gamma": 96.11}, "sites": [["Hg", "1a", 0, 0, 0], ["Au", "1h", 0.5, 0.5, 0.5], ["F", "1d", 0.5, 0, 0], ["F", "2i", 0.2166, 0.5089, 0.8185], ["F", "2i", 0.237, 0.1637, 0.455]], "relaxed_in": "r²SCAN+rVV10", "starting_structure": "a calculated one, made by putting other elements into a structure from the Materials Project or the Crystallography Open Database and relaxing it with the learned potential PET-OMat"}, "ground_state": {"method": "r²SCAN+rVV10", "program": "dft", "energy_above_hull_meV_per_atom": 22, "band_gap_eV": 1.79, "band_gap_with_spin_orbit_eV": 1.69, "magnetic_order": "none"}, "notes_on_the_results": {"notes": ["In hindsight, the test on AgO probably shows no error of HSE06's."]}, "run_times": {"this_property": ["HSE06 single point with band energies, 2 runs (7 atoms): 9 s (112 k-points, bands at 6 k-points) and 18 s (36 k-points, bands at 1 k-point) on 16 vCPUs.", "HSE06+SOC single point with band energies (7 atoms, 36 k-points, bands at 1 k-point): 30 s on 16 vCPUs (AMD EPYC).", "Together these used 15 vCPU-minutes."]}}